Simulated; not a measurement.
{"formula": "Hg2Ni2OF6", "space_group": "Fd-3m", "property": "refractive index and optical absorption", "method": {"name": "r²SCAN+U by independent particles, moved to HSE06's gap, without excitons, local fields, phonons or spin–orbit coupling", "program": "dft", "known_error": "We have no test on magnets, and in our tests on 54 other crystals with direct gaps over 1.2 eV, it missed the refractive index measured below the gap by 3% on average."}, "notes": ["In a magnet one shift for all transitions is crude, and those within an ion's own shell, which colour many such crystals, are missing. Its magnetic order, with its orbitals, has less symmetry than the given structure, and so adds to any difference between polarisations. Domains, or warmth, would average that part out. If p, d or f levels of Hg form a band edge, spin–orbit coupling mixes them, which can brighten a weak or forbidden transition, though not one that parity forbids.", "Spin–orbit coupling, which is left out, narrows the band gap by an estimated 0.10 eV, and may move the onsets by as much.", "The onsets share the error of HSE06's gap. In our tests on 44 magnetic insulators of 3d metals, HSE06 missed the measured gap, mostly an edge of absorption, by 0.7 eV on average, and was usually too wide.", "The remaining notes are on the crystal's structure and ground state.", "In our tests on five chlorides and bromides, the gap in r²SCAN with a U was up to 1.5 eV too narrow. We have tested no fluoride, whose gap may be several eV too narrow.", "With spin–orbit coupling a gap in r²SCAN+U is usually too narrow, so it needn't be nearer the real one than the gap without.", "r²SCAN+U can choose the wrong magnetic order, or give one to a crystal that really has none."], "values": {"refractive_index_at_long_wavelengths": 1.83, "electronic_permittivity": 3.33, "refractive_index_at_589_nm": 1.88, "abbe_number": null, "onset_of_direct_absorption_at_1_per_μm_eV": 3.38, "onset_above_band_gap_eV": 1.27, "onset_of_direct_absorption_at_10_per_μm_eV": 4.38, "direct_absorption_at_589_nm_per_μm": 0, "efficiency_of_an_ideal_solar_cell_0.5_μm_thick_by_direct_absorption_percent": 2.0}, "structure": {"origin_choice": 2, "cell": {"a": 10.363}, "sites": [["Hg", "16c", 0, 0, 0], ["Ni", "16d", 0.5, 0.5, 0.5], ["O", "8a", 0.125, 0.125, 0.125], ["F", "48f", 0.426, 0.125, 0.125]], "relaxed_in": "r²SCAN+U (U = 2.4 eV on Ni)", "starting_structure": "a measured one from the Crystallography Open Database"}, "ground_state": {"method": "r²SCAN+U", "program": "dft", "energy_above_hull_meV_per_atom": 0, "magnetic_order": "antiferromagnetic"}, "notes_on_the_results": {"notes": ["Every transition is moved up by 1.01 eV, which makes the least direct gap 2.10 eV, as in HSE06. That is also its band gap.", "The transition across r²SCAN+U's least direct gap, at Γ, is forbidden or nearly so: its Kane energy 2|p|²/m is under 0.01 eV. The first transition at that point whose mean Kane energy is 1 eV or more lies 2.27 eV higher.", "Direct absorption that is under 1 per μm, but can still matter in a thick piece, begins at the least direct gap of 2.10 eV.", "The polarisations' onsets lie close together: their spread, from where one reaches 1 per μm to where all do, is 0.01 eV.", "Up to 9 eV, the mean ε₂, smoothed, has peaks of 2.8 at 5.4 eV and 2.7 at 7.7 eV.", "The mean index rises by 0.0425 from 656 to 486 nm, for an Abbe number of 20.6, which doesn't count, since the crystal absorbs at or near those wavelengths.", "Sunlight (AM1.5G) offers 12.4 mA/cm² above the band gap of 2.10 eV, of which a film 500 nm thick on a mirror, with no reflection at its front, absorbs 1.2. With only the radiative loss of a perfect absorber with that gap, a film's efficiency would be 2.0%."]}, "run_times": {"this_property": ["HSE06 single point with band energies (22 atoms, 3×3×3 k-mesh, bands at 4 k-points, spin-polarised): 76 s on 16 vCPUs (AMD EPYC).", "r²SCAN+U single point with independent-particle optics, 2 runs (22 atoms, 5×5×5 k-mesh, spin-polarised): 37 s (1 k-point for the optics, 48 empty bands) and 9.6 min (82 empty bands) on 16 vCPUs (AMD EPYC).", "Together these used 3.0 vCPU-hours."]}}